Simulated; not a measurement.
{"series": "The resistance of the (31-44) twin boundary in hcp conductors", "what_changes": "the conductor, and with it any crystal structure and the boundary's lowest form, such as which element lies on its plane", "about": "These values are gathered from the members' own records, and the series may have further members that aren't given here. A pair of members is compared in the methods that have both. The methods disagree on it if two put it in opposite orders, each by more than any stated margin, and it's otherwise too close to tell if one is within that margin. Signs are counted likewise. A percentage is null where the mean size is within the margin. Agreement between methods doesn't show that they're right.", "quantities": [{"quantity": "the specific resistance at 300 K, in fΩ m²", "methods_and_checks": [{"for": ["Co (hcp)"], "about": "The resistance leaves out the perfect crystals' ballistic one. In a magnet each spin's resistance is found alone, and the two are combined in parallel. This method missed its lab check. As a share of what measured polycrystals show for each boundary crossed, which is itself uncertain by up to twofold, the median resistance of clean coincidence boundaries was about 90% in Al, 20% in Cu and 20% in Ni. Against less certain measurements it was about 50% in Au and 80% in Mo. Aluminium's coherent twin resisted 9 times as much as in its one measurement, in each of two programs. Earlier studies by this method missed too, as real boundaries in bulk metals resisted more than the calculated ones."}, {"for": ["Hf (hcp)", "Re (hcp)"], "about": "Landauer transmission from plane-wave DFT, in r²SCAN, PBEsol, LAK (the meta-GGA of Lebeda, Aschebrock and Kümmel) and PBEsol+SOC (with spin–orbit coupling), across one flat, ordered boundary that r²SCAN relaxed from potentials' proposals. The resistance leaves out the perfect crystals' ballistic one. This method missed its lab check. As a share of what measured polycrystals show for each boundary crossed, which is itself uncertain by up to twofold, the median resistance of clean coincidence boundaries was about 90% in Al, 20% in Cu and 20% in Ni. Against less certain measurements it was about 50% in Au and 80% in Mo. Aluminium's coherent twin resisted 9 times as much as in its one measurement, in each of two programs. Earlier studies by this method missed too, as real boundaries in bulk metals resisted more than the calculated ones."}, {"for": ["Ru (hcp)", "Zr (hcp)"], "about": "Landauer transmission from plane-wave DFT, in r²SCAN, PBEsol and LAK (the meta-GGA of Lebeda, Aschebrock and Kümmel), across one flat, ordered boundary that r²SCAN relaxed from potentials' proposals. The resistance leaves out the perfect crystals' ballistic one. This method missed its lab check. As a share of what measured polycrystals show for each boundary crossed, which is itself uncertain by up to twofold, the median resistance of clean coincidence boundaries was about 90% in Al, 20% in Cu and 20% in Ni. Against less certain measurements it was about 50% in Au and 80% in Mo. Aluminium's coherent twin resisted 9 times as much as in its one measurement, in each of two programs. Earlier studies by this method missed too, as real boundaries in bulk metals resisted more than the calculated ones."}, {"for": ["Ti (hcp)"], "about": "Landauer transmission from plane-wave DFT, in r²SCAN, PBEsol and LDA, across one flat, ordered boundary that r²SCAN relaxed from potentials' proposals. The resistance leaves out the perfect crystals' ballistic one. This method missed its lab check. As a share of what measured polycrystals show for each boundary crossed, which is itself uncertain by up to twofold, the median resistance of clean coincidence boundaries was about 90% in Al, 20% in Cu and 20% in Ni. Against less certain measurements it was about 50% in Au and 80% in Mo. Aluminium's coherent twin resisted 9 times as much as in its one measurement, in each of two programs. Earlier studies by this method missed too, as real boundaries in bulk metals resisted more than the calculated ones."}], "members": [{"member": "Co (hcp)"}, {"member": "Hf (hcp)", "r²SCAN": 2.3, "PBEsol": 2.27, "LAK": 2.4, "PBEsol+SOC": 2.29}, {"member": "Re (hcp)", "r²SCAN": 1.3, "PBEsol": 1.22, "LAK": 1.49, "PBEsol+SOC": 1.54}, {"member": "Ru (hcp)", "r²SCAN": 0.604, "PBEsol": 0.605, "LAK": 0.61}, {"member": "Ti (hcp)", "note": "In r²SCAN, PBEsol and LDA: the program warned of uncompensated moments. In PBEsol and LDA: the program warned of lost moment.", "r²SCAN": 2.51, "PBEsol": 2.28, "LDA": 2.25}, {"member": "Zr (hcp)", "note": "Few or none of the search's random starts led straight to this form, so a lower one may well exist. The bicrystal in which it was searched was distorted even in its grains' middles, so thicker grains may have another form.", "r²SCAN": 2.82, "PBEsol": 2.79, "LAK": 2.89}]}]}